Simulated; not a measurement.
{"formula": "InSnSe", "space_group": "I4/mmm", "property": "electric field gradients and quadrupole couplings", "method": {"name": "r²SCAN+rVV10", "program": "dft", "known_error": "In our tests on 74 crystals, 83 quadrupole couplings of various elements lay typically 10% from the measured ones, and within 25% four times in five, though small ones can be far off."}, "notes": ["The gradients are for atoms at rest. Vzz is the tensor's principal value of largest size. A coupling is the size of eQVzz/h, for the isotope's tabulated quadrupole moment Q (Stone, IAEA, INDC(NDS)-0833, 2021). A site's number counts its element's sites in the structure's order.", "Spin–orbit coupling is left out, which can move the gradients at and beside In and Sn. In our tests it moved some heavy elements' by next to nothing, and Bi's in Bi₂Se₃ by over half."], "caution": "Some of these results are doubtful; see the notes after them.", "values": {"sites": {"In": {"Vzz_1e21_V_per_m2": -10.6, "asymmetry": 0.0, "Vzz_axis": "along c (along its bonds to Se and Sn)", "isotope": "115In", "quadrupole_coupling_size_MHz": 198, "highest_NQR_line_MHz": 33.1}, "Sn1": {"Vzz_1e21_V_per_m2": -3.2, "asymmetry": 0.0}, "Sn2": {"Vzz_1e21_V_per_m2": 28.9, "asymmetry": 0.0}, "Se": {"Vzz_1e21_V_per_m2": 6.23, "asymmetry": 0.0}}}, "structure": {"cell": {"a": 4.225, "c": 17.394}, "sites": [["In", "4e", 0, 0, 0.1685], ["Sn", "2a", 0, 0, 0], ["Sn", "2b", 0, 0, 0.5], ["Se", "4e", 0, 0, 0.3278]], "relaxed_in": "r²SCAN+rVV10", "starting_structure": "a calculated one from the Alexandria database"}, "ground_state": {"method": "r²SCAN+rVV10", "program": "dft", "energy_above_hull_meV_per_atom": 82, "magnetic_order": "none"}, "notes_on_the_results": {"notes": ["By Löwdin's projections, In's p orbital along the axis of Vzz holds 0.55 electrons, and the two across it 0.45 each on average. These counts move charge from anions to cations, so they compare only between sites with like neighbours, and to about 0.03 electron. In our tests an imbalance of under 0.2 electron followed the gradient poorly.", "At Sn1, Sn2 and Se, a coarser mesh of k-points may change the gradient by up to a quarter, or by 0.04 × 10²¹ V/m² where it is small."]}, "run_times": {"this_property": ["r²SCAN+rVV10 single point with electric field gradients (6 atoms, 2,700 k-points): 14 s on 16 vCPUs (Intel Xeon).", "r²SCAN+rVV10 single point with electric field gradients (6 atoms, 1,125 k-points): 13 s on 4 vCPUs (AMD EPYC).", "r²SCAN+rVV10 single point (6 atoms, 576 k-points): 13 s on 4 vCPUs (AMD EPYC).", "Together these used 5.5 vCPU-minutes."]}}